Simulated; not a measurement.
{"formula": "Ru3Sn7", "space_group": "Im-3m", "property": "electric field gradients and quadrupole couplings", "method": {"name": "r²SCAN", "program": "dft", "known_error": "In our tests on 74 crystals, 83 quadrupole couplings of various elements lay typically 10% from the measured ones, and within 25% four times in five, though small ones can be far off."}, "notes": ["The gradients are for atoms at rest. Vzz is the tensor's principal value of largest size. A coupling is the size of eQVzz/h, for the isotope's tabulated quadrupole moment Q (Stone, IAEA, INDC(NDS)-0833, 2021). A site's number counts its element's sites in the structure's order.", "Spin–orbit coupling is left out, which can move the gradients at and beside Sn. In our tests it moved some heavy elements' by next to nothing, and Bi's in Bi₂Se₃ by over half."], "caution": "Some of these results are doubtful; see the notes after them.", "values": {"sites": {"Ru": {"Vzz_1e21_V_per_m2": -6.2, "asymmetry": 0.0, "Vzz_axis": "along ⟨100⟩ (towards a neighbouring Ru)", "isotope": "101Ru", "quadrupole_coupling_size_MHz": 69.0, "highest_NQR_line_MHz": 20.7}, "Sn1": {"Vzz_1e21_V_per_m2": -23.3, "asymmetry": 0.0}, "Sn2": {"Vzz_1e21_V_per_m2": 10.2, "asymmetry": 0.0}}}, "structure": {"cell": {"a": 9.397}, "sites": [["Ru", "12e", 0.345, 0, 0], ["Sn", "12d", 0.25, 0, 0.5], ["Sn", "16f", 0.1606, 0.1606, 0.1606]], "relaxed_in": "r²SCAN", "starting_structure": "a measured one from the Crystallography Open Database"}, "ground_state": {"method": "r²SCAN", "program": "dft", "energy_above_hull_meV_per_atom": 0, "magnetic_order": "none"}, "notes_on_the_results": {"notes": ["By Löwdin's projections, Ru's d orbitals hold 7.66 electrons, and dxy + dx²−y² − (dxz + dyz)/2 − dz² is −0.01, with z along the axis of Vzz. These counts move charge from anions to cations, so they compare only between sites with like neighbours, and to about 0.03 electron. A positive imbalance makes Vzz more positive, but uneven p orbitals, which aren't counted, often outweigh it.", "At Sn1 and Sn2, a coarser mesh of k-points may change the gradient by up to a quarter, or by 0.04 × 10²¹ V/m² where it is small."]}, "run_times": {"this_property": ["r²SCAN single point with electric field gradients (20 atoms, 8×8×8 k-mesh): 9 s on 16 vCPUs (AMD EPYC).", "r²SCAN single point with electric field gradients (20 atoms, 6×6×6 k-mesh): 30 s on 4 vCPUs (Intel Xeon).", "r²SCAN single point (20 atoms, 6×6×6 k-mesh): 64 s on 4 vCPUs (Intel Xeon).", "Together these used 8.7 vCPU-minutes."]}}